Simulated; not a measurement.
{"material": "amorphous Zr₀.₉Si₀.₁O₂ on monolayer MoS₂", "family": "amorphous insulators on monolayer channels", "design": {"channel": "MoS2", "host": "Zr", "guest": "Si", "share": 0.1, "nitrogen": 0}, "what": "one cell of amorphous Zr₀.₉Si₀.₁O₂", "formula": "Zr30O66Si3", "method": "Quenched from the melt with the learned potential PET-MAD, which also gave the vibrations, and relaxed with its cell in r²SCAN (our DFT code). The gap with vibrations is from one snapshot, so its difference from the gap at rest is noisy. A gap is at Γ. It passes over one filled level for every 20 anions, and up to as many empty ones that are spread over fewer than ten atoms. The optical permittivity is from r²SCAN in VASP.", "check_against_measurements": {"summary": "This method failed its check, against 20 barriers for holes by photoemission on MoS₂ and WS₂ of one or more layers. A change of insulator was 1.31 eV off (root mean square), where 0.5 was allowed and predicting no change gives 1.28. The values were 1.0 eV off, and the worst, one each of TiO₂ and ZnO, 2.5 eV. Three changes of channel on silica were 0.95 eV off, against 0.57. Six conduction edges by internal photoemission were from 0.4 eV too low to 1.4 eV too high. These figures are from before hydrogen was tethered to the anions in the melt. The channel's gap, which the barrier for electrons subtracts, is unchecked, as are the density, the permittivity and the bonds.", "properties": {}}, "caveats": ["By our own rule, a cell is partly crystallised if its cations' strongest Bragg peak is over half a perfect crystal's. Glassy ones have 0.15 to 0.4 of it, and some lie between.", "The hybrid's gaps of these glasses can miss those of real films by about 2 eV either way. Silica's is 9.9 eV against a measured 8.9 (Afanas'ev and Stesmans, 2000)."], "quench_ps": 14.1, "partly_crystallised": false, "density_g_cm3": 4.902, "optical_permittivity_zz": 4.198, "gap_ev": {"r2scan": 4.511, "hse06": 5.616, "dielectric_dependent_pbe0": 6.271, "dielectric_dependent_pbe0_with_vibrations": 5.688}, "cations": {"Si": {"anions_around": 4.0, "median_bond_angstrom": 1.631}, "Zr": {"anions_around": 6.367, "median_bond_angstrom": 2.123}}, "largest_force_left_ev_angstrom": 0.02, "structure_from_learned_potential": {"lattice_angstrom": [[10.974, 0.0, 0.0], [0.0, 10.974, 0.0], [0.0, 0.0, 10.974]], "sites_fractional": [["O", 0.3351, 0.5805, 0.4027], ["Zr", 0.2224, 0.2546, 0.2984], ["Zr", 0.8058, 0.18, 0.0935], ["Zr", 0.808, 0.5151, 0.3624], ["O", 0.5025, 0.9579, 0.9081], ["O", 0.8141, 0.137, 0.8963], ["O", 0.877, 0.7738, 0.5748], ["Zr", 0.1429, 0.1802, 0.0272], ["Zr", 0.301, 0.4498, 0.5223], ["Zr", 0.5531, 0.6156, 0.6722], ["O", 0.1014, 0.3384, 0.9239], ["O", 0.4523, 0.2104, 0.5791], ["Zr", 0.3461, 0.1497, 0.735], ["Zr", 0.4667, 0.1344, 0.0104], ["O", 0.2152, 0.8913, 0.7633], ["O", 0.2249, 0.1065, 0.1778], ["O", 0.9891, 0.1063, 0.105], ["O", 0.0046, 0.7328, 0.7857], ["Zr", 0.5787, 0.326, 0.6817], ["O", 0.0563, 0.1151, 0.8689], ["Zr", 0.3857, 0.8214, 0.8202], ["Si", 0.6859, 0.472, 0.8843], ["O", 0.4058, 0.962, 0.6697], ["O", 0.2435, 0.7815, 0.9808], ["O", 0.4502, 0.2749, 0.1185], ["O", 0.8498, 0.3427, 0.4336], ["O", 0.4644, 0.4563, 0.5987], ["O", 0.2983, 0.133, 0.9206], ["O", 0.1754, 0.5365, 0.6273], ["Zr", 0.5482, 0.8575, 0.0781], ["O", 0.7569, 0.3623, 0.8063], ["O", 0.5555, 0.4756, 0.8132], ["Zr", 0.3084, 0.9484, 0.2728], ["O", 0.143, 0.7651, 0.5359], ["O", 0.6614, 0.4404, 0.0251], ["O", 0.6704, 0.0034, 0.6622], ["O", 0.7214, 0.296, 0.2251], ["Zr", 0.0206, 0.6651, 0.6137], ["O", 0.9808, 0.4507, 0.7564], ["O", 0.4481, 0.5411, 0.1705], ["O", 0.646, 0.0916, 0.0373], ["O", 0.141, 0.9933, 0.4144], ["Zr", 0.1763, 0.4499, 0.7909], ["O", 0.5774, 0.7956, 0.7231], ["O", 0.4363, 0.9969, 0.1399], ["O", 0.165, 0.5992, 0.1328], ["Zr", 0.0618, 0.1573, 0.5262], ["O", 0.0509, 0.1913, 0.3381], ["O", 0.6191, 0.5104, 0.3228], ["Si", 0.7565, 0.8246, 0.3281], ["O", 0.0222, 0.9839, 0.6353], ["O", 0.7135, 0.8531, 0.9742], ["Zr", 0.7557, 0.192, 0.3937], ["O", 0.8992, 0.3324, 0.0269], ["O", 0.7041, 0.9084, 0.444], ["O", 0.9289, 0.4946, 0.2336], ["O", 0.4745, 0.7269, 0.9712], ["O", 0.5455, 0.7084, 0.5031], ["O", 0.3813, 0.6745, 0.7217], ["Zr", 0.3357, 0.6233, 0.0519], ["O", 0.8879, 0.8688, 0.2774], ["O", 0.1795, 0.3134, 0.4745], ["O", 0.2814, 0.3238, 0.7196], ["O", 0.8156, 0.0875, 0.2501], ["O", 0.6411, 0.8122, 0.2326], ["Zr", 0.9987, 0.017, 0.275], ["Zr", 0.2299, 0.9172, 0.5631], ["Zr", 0.0456, 0.9379, 0.8136], ["Zr", 0.9373, 0.2709, 0.845], ["O", 0.7095, 0.2529, 0.5857], ["Zr", 0.0228, 0.4673, 0.0913], ["O", 0.3975, 0.3345, 0.3736], ["O", 0.5772, 0.1579, 0.3838], ["Zr", 0.8498, 0.4, 0.6168], ["O", 0.1387, 0.8844, 0.2114], ["Zr", 0.6907, 0.0016, 0.854], ["O", 0.1541, 0.3362, 0.1485], ["Zr", 0.5708, 0.3989, 0.1764], ["O", 0.216, 0.1046, 0.6167], ["O", 0.8474, 0.9108, 0.7879], ["Zr", 0.0943, 0.7658, 0.0815], ["O", 0.5173, 0.1982, 0.8183], ["O", 0.9562, 0.6355, 0.0218], ["O", 0.9846, 0.873, 0.9818], ["O", 0.9563, 0.2385, 0.6573], ["O", 0.7793, 0.6875, 0.3702], ["O", 0.3797, 0.8866, 0.4411], ["Zr", 0.5462, 0.8885, 0.5639], ["O", 0.6932, 0.4961, 0.6118], ["O", 0.3442, 0.1156, 0.3727], ["O", 0.2786, 0.5236, 0.9168], ["Zr", 0.4786, 0.6521, 0.3317], ["Zr", 0.8403, 0.9416, 0.5926], ["Si", 0.448, 0.2044, 0.4294], ["O", 0.9252, 0.5379, 0.5159], ["O", 0.3965, 0.7754, 0.2085], ["O", 0.8947, 0.0745, 0.4642], ["O", 0.7469, 0.6037, 0.8581], ["Zr", 0.8566, 0.7433, 0.9043]]}, "structure_after_r2scan": {"lattice_angstrom": [[10.519, 0.283, 0.452], [0.283, 11.458, -0.229], [0.452, -0.229, 10.929]], "sites_fractional": [["O", 0.3326, 0.5519, 0.4133], ["Zr", 0.2518, 0.2594, 0.2768], ["Zr", 0.799, 0.1504, 0.0845], ["Zr", 0.8134, 0.5156, 0.3491], ["O", 0.4858, 0.9534, 0.9253], ["O", 0.836, 0.094, 0.8822], ["O", 0.9077, 0.7846, 0.5437], ["Zr", 0.1157, 0.2043, 0.0328], ["Zr", 0.3103, 0.422, 0.5337], ["Zr", 0.5414, 0.6168, 0.6804], ["O", 0.0758, 0.3831, 0.9287], ["O", 0.4251, 0.2426, 0.5775], ["Zr", 0.3099, 0.1958, 0.7479], ["Zr", 0.4301, 0.1162, 0.0403], ["O", 0.1858, 0.9035, 0.7885], ["O", 0.2468, 0.1213, 0.1512], ["O", 0.0058, 0.0713, 0.0825], ["O", 0.0128, 0.6696, 0.7576], ["Zr", 0.5714, 0.3341, 0.6956], ["O", 0.0796, 0.1564, 0.8463], ["Zr", 0.3654, 0.8267, 0.8377], ["Si", 0.6784, 0.4731, 0.8967], ["O", 0.3957, 0.9377, 0.6836], ["O", 0.2381, 0.7857, 0.9941], ["O", 0.4269, 0.2708, 0.137], ["O", 0.8502, 0.3464, 0.4119], ["O", 0.4703, 0.462, 0.6087], ["O", 0.2891, 0.1603, 0.9304], ["O", 0.1799, 0.5376, 0.6174], ["Zr", 0.5509, 0.8419, 0.0844], ["O", 0.7486, 0.3588, 0.8098], ["O", 0.5479, 0.4884, 0.8266], ["Zr", 0.3151, 0.9421, 0.2986], ["O", 0.1792, 0.77, 0.5319], ["O", 0.6504, 0.426, 0.0321], ["O", 0.6693, 0.9911, 0.6641], ["O", 0.7013, 0.269, 0.2234], ["Zr", 0.0423, 0.6638, 0.5707], ["O", 0.9729, 0.4418, 0.742], ["O", 0.4346, 0.5356, 0.1749], ["O", 0.6304, 0.1027, 0.0163], ["O", 0.1474, 0.9909, 0.4225], ["Zr", 0.1391, 0.5099, 0.7975], ["O", 0.5771, 0.7861, 0.7258], ["O", 0.4514, 0.9858, 0.1658], ["O", 0.1554, 0.635, 0.1691], ["Zr", 0.0782, 0.1587, 0.5134], ["O", 0.0709, 0.1821, 0.3214], ["O", 0.6183, 0.5093, 0.3198], ["Si", 0.7756, 0.8161, 0.3128], ["O", 0.0228, 0.9972, 0.6444], ["O", 0.7126, 0.848, 0.9658], ["Zr", 0.7591, 0.1957, 0.3918], ["O", 0.9105, 0.273, 0.0257], ["O", 0.7194, 0.8953, 0.4377], ["O", 0.9098, 0.4869, 0.1941], ["O", 0.4777, 0.7221, 0.975], ["O", 0.5339, 0.7003, 0.5082], ["O", 0.3604, 0.6731, 0.754], ["Zr", 0.3356, 0.635, 0.0623], ["O", 0.914, 0.8557, 0.2479], ["O", 0.1854, 0.3072, 0.4631], ["O", 0.2533, 0.36, 0.7299], ["O", 0.8223, 0.0773, 0.2462], ["O", 0.6629, 0.811, 0.22], ["Zr", 0.0095, 0.0212, 0.2739], ["Zr", 0.224, 0.924, 0.5938], ["Zr", 0.0086, 0.9847, 0.8354], ["Zr", 0.9399, 0.2903, 0.8345], ["O", 0.7089, 0.2682, 0.5779], ["Zr", 0.0665, 0.497, 0.0893], ["O", 0.4284, 0.3227, 0.3662], ["O", 0.5874, 0.1291, 0.4132], ["Zr", 0.8569, 0.4034, 0.5977], ["O", 0.1558, 0.9025, 0.2065], ["Zr", 0.6815, 0.9842, 0.8531], ["O", 0.155, 0.3472, 0.1522], ["Zr", 0.5563, 0.3879, 0.1887], ["O", 0.226, 0.1117, 0.6149], ["O", 0.8525, 0.8868, 0.7728], ["Zr", 0.0702, 0.7845, 0.0991], ["O", 0.4936, 0.2125, 0.7985], ["O", 0.9792, 0.6416, 0.0069], ["O", 0.9776, 0.8601, 0.9646], ["O", 0.9547, 0.242, 0.6437], ["O", 0.8008, 0.6845, 0.3504], ["O", 0.3932, 0.898, 0.4533], ["Zr", 0.5486, 0.8752, 0.567], ["O", 0.7062, 0.5127, 0.6219], ["O", 0.3477, 0.12, 0.3689], ["O", 0.2369, 0.5362, 0.9539], ["Zr", 0.466, 0.6383, 0.3428], ["Zr", 0.8513, 0.9423, 0.5821], ["Si", 0.4517, 0.1963, 0.4339], ["O", 0.9431, 0.5315, 0.4915], ["O", 0.3997, 0.7676, 0.2233], ["O", 0.9011, 0.0757, 0.457], ["O", 0.7546, 0.5913, 0.8886], ["Zr", 0.8698, 0.7287, 0.8877]]}, "run_times": ["r²SCAN and HSE06 on the channel in our DFT code, 2 runs (3 to 12 atoms): 8 to 30 s each on 16 vCPUs (AMD EPYC, Intel Xeon).", "melt, quench and vibrations of the glass with PET-MAD, 6 runs (99 atoms): 1,009 to 1,249 s each on 4 vCPUs (Intel Xeon).", "r²SCAN relaxation of the glass in our DFT code, 6 runs (99 atoms): 98 to 351 s each on 16 vCPUs (AMD EPYC, Intel Xeon).", "levels of the glass in our DFT code, once with HSE06 and twice with dielectric-dependent PBE0, 6 runs (99 atoms): 183 to 368 s each on 16 vCPUs (AMD EPYC).", "melt and quench of the film with PET-MAD, 16 runs (123 atoms): 1,449 to 3,021 s each on 4 vCPUs (AMD EPYC).", "relaxation of the sheet on the film with PET-MAD and D3, 16 runs (159 atoms): 525 to 698 s each on 4 vCPUs (AMD EPYC).", "r²SCAN+rVV10 relaxation of the stack in our DFT code, 16 runs (159 atoms): 65 to 202 s each on 16 vCPUs (AMD EPYC, Intel Xeon)."]}